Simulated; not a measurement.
{"formula": "LiIn2PaTe4", "space_group": "P2/m", "property": "relaxed structure and formation energy", "method": {"name": "r²SCAN+rVV10", "program": "dft", "known_error": "On compounds of Pa to Cm in our tests, with or without rVV10, it missed over 50 measured formation enthalpies by 0.07 to 0.08 eV per atom and 147 volumes by 2.2% on average. Its competing phases and elements may have used any of our builds. Put on one zero, their energies agreed within 0.13 meV per atom in nine of ten, but about one magnetic run in fifty ended in another state."}, "notes": ["A learned potential took the relaxation's first steps, and DFT finished it. No distortion of lower symmetry was looked for, except any that an order of spins or orbitals brings, so the crystal may be unstable against one.", "The hull is built from a list of measured and predicted phases of these elements, in the same method. Most of those were relaxed by a learned potential and then loosely by DFT, which in a few left the potential's cell as it was.", "In our tests the cohesive energies of Th to Cm missed by up to 1 eV per atom.", "A label such as In1 counts that element's sites, in the structure's order.", "The formation energy is relative to bcc Li, fcc In, tetragonal Pa and trigonal Te.", "Our list of phases has no other structure of this formula, so none was compared.", "Few compounds of Pa have been made, so a missing competing phase is likelier than usual.", "Protactinium has no stable isotope, so this crystal is radioactive."], "caution": "Some of these results are doubtful; see the notes after them.", "structure": {"cell": {"a": 7.301, "b": 4.388, "c": 8.31, "beta": 107.1}, "sites": [["Li", "1a", 0, 0, 0], ["In", "1f", 0, 0.5, 0.5], ["In", "1g", 0.5, 0, 0.5], ["Pa", "1e", 0.5, 0.5, 0], ["Te", "2m", 0.2618, 0, 0.7792], ["Te", "2n", 0.2525, 0.5, 0.2211]], "relaxed_in": "r²SCAN+rVV10", "before_relaxation": {"source": "a calculated one from the Alexandria database", "space_group": "P2/m", "cell": {"a": 7.39, "b": 4.431, "c": 8.396, "beta": 107.09}, "sites": [["Li", "1a", 0, 0, 0], ["In", "1f", 0, 0.5, 0.5], ["In", "1g", 0.5, 0, 0.5], ["Pa", "1e", 0.5, 0.5, 0], ["Te", "2m", 0.2643, 0, 0.7829], ["Te", "2n", 0.2516, 0.5, 0.2175]]}}, "values": {"formation_energy_eV_per_atom": -0.684, "energy_above_hull_meV_per_atom": 94, "cohesive_energy_eV_per_atom": 3.66, "band_gap_eV": 0.0, "states_at_fermi_level_per_eV_per_atom": 0.15, "unenhanced_sommerfeld_coefficient_mJ_per_K2_per_mol_of_atoms": 0.35, "density_g_per_cm3": 6.38, "volume_Å3_per_atom": 31.81, "magnetic_order": "none", "formation_energy_with_spin_orbit_eV_per_atom": -0.691, "band_gap_with_spin_orbit_eV": 0.0, "states_at_fermi_level_with_spin_orbit_per_eV_per_atom": null, "dimensions_of_bonding": 3, "is_polar": false, "nearest_neighbours_Å": {"Pa–Te": 2.93, "Li–Te": 3.01, "In–Te": 3.28}, "neighbours": {"Li": "6 Te (2 at 3.01 and 4 at 3.10 Å) [LiTe₆ octahedron]", "In1": "6 Te (4 at 3.35 and 2 at 3.36 Å) [InTe₆ octahedron, angles 81 to 99°]", "In2": "6 Te (2 at 3.28 and 4 at 3.31 Å) [InTe₆ octahedron, angles 78 to 102°]", "Pa": "6 Te (2 at 2.93 and 4 at 3.05 Å) [PaTe₆ octahedron]", "Te1": "1 Li at 3.01 Å, 2 Pa at 3.05 Å and 3 In (1 at 3.28 and 2 at 3.35 Å)", "Te2": "1 Pa at 2.93 Å, 2 Li at 3.10 Å and 3 In (2 at 3.31 and 1 at 3.36 Å)"}, "lowest_mixture_of_other_formulas": [{"formula": "In4Te3", "space_group": "Pnnm", "share_of_atoms": 0.438, "formation_energy_eV_per_atom": -0.377, "structure_is_from": "the Materials Project"}, {"formula": "PaTe2", "space_group": "Immm", "share_of_atoms": 0.375, "formation_energy_eV_per_atom": -1.044, "structure_is_by_analogy": true}, {"formula": "Li2Te", "space_group": "Fm-3m", "share_of_atoms": 0.188, "formation_energy_eV_per_atom": -1.178, "structure_is_from": "the Materials Project"}], "energy_above_that_mixture_meV_per_atom": 94}, "notes_on_the_results": {"notes": ["The values with spin–orbit coupling rest on a further run, with no atom moved. All the others leave it out. With Pa to Cm we haven't tested the coupling's effect on the formation energy against measurement, and it can differ much between functionals and between programs. The states vary steeply with energy near the Fermi level, so their average can be far from the density at that level itself.", "The states at the Fermi level are averaged over about 0.1 eV. Its bands overlap so little that this average may be what gives it most of them, so they and the Sommerfeld coefficient are only rough.", "Through its 6 Te, Li shares edges with 2 Li, 6 In and 4 Pa, and corners with 6 In. Through its 6 Te, In1 shares edges with 4 Li, 6 In and 2 Pa, and corners with 6 Pa. Through its 6 Te, In2 shares edges with 2 Li, 6 In and 4 Pa, and corners with 6 Li. Through its 6 Te, Pa shares edges with 4 Li, 6 In and 2 Pa, and corners with 6 In.", "No lower state came from starting with parallel or opposed spins. The first, coarse run had moments, which died in the relaxation.", "Any gap is under 0.05 eV, as the valence and conduction bands touch or nearly do. They are at most 0.04 eV apart. DFT can miss strong correlation in the 5f bands of protactinium, so the real states at the Fermi level may be quite different.", "With spin–orbit coupling it has no gap, as the valence and conduction bands overlap by at least 0.04 eV.", "Its bands, in r²SCAN+rVV10, touch or overlap only slightly, and that functional can close a real gap."]}, "run_times": {"relaxation_and_ground_state": ["The learned potential PET-MAD, first guess at the structure, which DFT may not use (8 atoms): 11 s on 4 vCPUs (Intel Xeon).", "r²SCAN+rVV10 single point, 3 runs (8 atoms): from 10 s (140 k-points, light settings) to 12 s (128 k-points, light settings) on 4 vCPUs (Intel Xeon), summing to 34 s.", "r²SCAN+rVV10 single point, 6 runs (spin-polarised, light settings): from 6 s (8 atoms, 140 k-points) to 16 s (16 atoms, 64 k-points) on 16 vCPUs (Intel Xeon), summing to 76 s.", "r²SCAN+rVV10 relaxation, 3 runs (8 atoms): from 12 s (336 k-points, 2 steps) to 69 s (144 k-points, spin-polarised, 9 steps) on 16 vCPUs, summing to 2.1 min.", "r²SCAN+rVV10 single point with band energies, 2 runs (8 atoms, 180 k-points): 12 s (bands at 272 k-points) and 13 s (bands at 32 k-points) on 16 vCPUs (Intel Xeon).", "r²SCAN+rVV10 single point with density of states (8 atoms, 80 k-points, 640-point k-mesh for the density of states): 16 s on 16 vCPUs (Intel Xeon).", "r²SCAN+rVV10+SOC single point with density of states (8 atoms, 80 k-points, 640-point k-mesh for the density of states): 44 s on 16 vCPUs (Intel Xeon).", "r²SCAN+rVV10+SOC single point with band energies (8 atoms, 80 k-points, bands at 14 k-points): 6 s on 16 vCPUs (AMD EPYC).", "Together these used 82 vCPU-minutes."]}}